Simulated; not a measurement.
{"formula": "CeCBr", "space_group": "C2/m", "property": "magnetic ground state among collinear orders", "method": {"name": "r²SCAN+rVV10", "program": "dft", "known_error": "On compounds of Ce, Yb and the actinides in our tests, it told rightly whether a magnet has a net moment or is an antiferromagnet in 29 of 41, and gave moments to 30 of 43 that have no magnetic order. Its competing phases and elements may have used any of our builds. Put on one zero, their energies agreed within 0.13 meV per atom in nine of ten, but about one magnetic run in fifty ended in another state."}, "notes": ["The moments are spins alone, and a site's is that within a sphere whose radius is about 0.4 of its atom's shortest bond.", "r²SCAN leaves the 4f electron of trivalent Ce at the Fermi level, which can make an insulator a metal. A partly filled 4f shell has several states in r²SCAN, and a calculation can end in one that is up to 0.1 eV per atom above the lowest.", "Beside the open 4f shell of trivalent Ce, Eu or Yb, the gap in r²SCAN+rVV10 usually opens at the 4f levels, and was 4 to 8 times too narrow in our tests on five oxides.", "The moment on Ce is the spin alone, without the orbital moment, which opposes the spin and is usually larger."], "caution": "Some of these results are doubtful; see the notes after them.", "values": {"magnetic_order": "antiferromagnetic", "kind_of_order_is_decided_in_this_method": true, "net_moment_μB_per_formula_unit": 0.0, "site_moments_μB": {"Ce": [0.74, -0.74]}}, "structure": {"cell": {"a": 7.38, "b": 3.887, "c": 9.899, "beta": 93.68}, "sites": [["Ce", "4i", 0.1477, 0, 0.1475], ["C", "4i", 0.4215, 0, 0.0304], ["Br", "4i", 0.1683, 0, 0.6569]], "relaxed_in": "r²SCAN+rVV10", "starting_structure": "a calculated one, made by putting other elements into a structure from the Materials Project or the Crystallography Open Database and relaxing it with the learned potential PET-OMat"}, "ground_state": {"method": "r²SCAN+rVV10", "program": "dft", "energy_above_hull_meV_per_atom": 13}, "notes_on_the_results": {"notes": ["By their coarse meshes of k-points, the list's energies can be several meV off.", "Spins are opposed in all of the Ce–Ce pairs at 3.53 Å and in half at 3.89 Å. The spins form alternating (001) layers, 2.9 to 7.0 Å apart.", "This is the lowest state found from 15 collinear starts. The list's distances and energies, per Ce, are from rougher runs with fewer k-points, on the structure relaxed from parallel spins. With the two compared states relaxed and with the full k-points, this state lies 24 meV per Ce below parallel spins. The list leaves out further states, from −11.6 up."]}}